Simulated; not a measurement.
{"series": "Ions by the loss of H from AlH₃₋ₙ(NMe2)ₙ, in the gas", "what_changes": "the number of H ligands that NMe2 replaces, n", "about": "These values are gathered from the members' own records, and the series may have further members that aren't given here. A pair of members is compared in the methods that have both. The methods disagree on it if two put it in opposite orders, each by more than any stated margin, and it's otherwise too close to tell if one is within that margin. Signs are counted likewise. A percentage is null where the mean size is within the margin. Agreement between methods doesn't show that they're right.", "quantities": [{"quantity": "the threshold at 0 K of dissociative attachment, with the electron on what is lost, in eV", "methods_and_checks": ["A threshold is the least energy that an electron has to bring for the parts at rest, with no barrier or resonance calculated, and a negative one means that the step gives out energy. Single points in PySCF, in a triple-zeta basis with diffuse functions (quadruple zeta for CCSD(T)), on ωB97X-D3(BJ) structures, with a shared spin–orbit shift and, unless the value is vertical, zero-point energy. A member may never have been made. Each ion has the lowest form that any start reached. Other isomers weren't searched for, and may lie lower. Thresholds of attachment aren't checked against measurements."], "members": [{"member": "e⁻ + AlH3 → AlH2 + H⁻", "ωB97M-V": 2.88, "PBE0-D3(BJ)": 2.79, "r²SCAN-D4": 2.73, "B2GP-PLYP-D3(BJ)": 3.0, "CCSD(T)": 2.88}, {"member": "e⁻ + AlH2(NMe2) → AlH(NMe2) + H⁻", "ωB97M-V": 2.97, "PBE0-D3(BJ)": 2.85, "r²SCAN-D4": 2.78, "B2GP-PLYP-D3(BJ)": 3.06, "CCSD(T)": 2.93}, {"member": "e⁻ + AlH(NMe2)2 → Al(NMe2)2 + H⁻", "ωB97M-V": 3.05, "PBE0-D3(BJ)": 2.92, "r²SCAN-D4": 2.83, "B2GP-PLYP-D3(BJ)": 3.13, "CCSD(T)": 2.99}], "agreement": {"margin": 0.05, "all methods": {"on_each_member's_sign": {"agree": 3, "disagree": 0}, "on_each_pair's_order": {"agree": 1, "disagree": 0, "too_close_to_tell": 2}}, "PBE0-D3(BJ) against ωB97M-V": {"on_each_member's_sign": {"agree": 3, "disagree": 0}, "on_each_pair's_order": {"agree": 3, "disagree": 0}, "mean_difference": -0.113, "mean_absolute_difference_as_percent_of_the_mean_size": 3.8, "mean_absolute_difference_in_changes_between_members_as_percent_of_their_mean_size": 23.5}, "r²SCAN-D4 against ωB97M-V": {"on_each_member's_sign": {"agree": 3, "disagree": 0}, "on_each_pair's_order": {"agree": 1, "disagree": 0, "too_close_to_tell": 2}, "mean_difference": -0.187, "mean_absolute_difference_as_percent_of_the_mean_size": 6.3, "mean_absolute_difference_in_changes_between_members_as_percent_of_their_mean_size": 41.2}, "B2GP-PLYP-D3(BJ) against ωB97M-V": {"on_each_member's_sign": {"agree": 3, "disagree": 0}, "on_each_pair's_order": {"agree": 3, "disagree": 0}, "mean_difference": 0.0967, "mean_absolute_difference_as_percent_of_the_mean_size": 3.3, "mean_absolute_difference_in_changes_between_members_as_percent_of_their_mean_size": 23.5}, "CCSD(T) against ωB97M-V": {"on_each_member's_sign": {"agree": 3, "disagree": 0}, "on_each_pair's_order": {"agree": 2, "disagree": 0, "too_close_to_tell": 1}, "mean_difference": -0.0333, "mean_absolute_difference_as_percent_of_the_mean_size": 1.1, "mean_absolute_difference_in_changes_between_members_as_percent_of_their_mean_size": 35.3}}}, {"quantity": "the threshold at 0 K of dissociative ionisation, in eV", "methods_and_checks": ["A threshold is the least energy that an electron has to bring for the parts at rest, with no barrier or resonance calculated, and a negative one means that the step gives out energy. Single points in PySCF, in a triple-zeta basis with diffuse functions (quadruple zeta for CCSD(T)), on ωB97X-D3(BJ) structures, with a shared spin–orbit shift and, unless the value is vertical, zero-point energy. A member may never have been made. Each ion has the lowest form that any start reached. Other isomers weren't searched for, and may lie lower. The check that follows covers only the members that are marked as within it. On 16 measured thresholds of dissociative ionisation (of halomethanes, three hydrides and three carbonyls), ωB97M-V is off by a mean of 0.25 eV (2.1%), which passes the limit of 3% that was set beforehand, as do its trends."], "members": [{"member": "e⁻ + AlH3 → AlH2⁺ + H + 2 e⁻", "ωB97M-V": 10.61, "PBE0-D3(BJ)": 10.59, "r²SCAN-D4": 10.69, "B2GP-PLYP-D3(BJ)": 10.57, "CCSD(T)": 10.69}, {"member": "e⁻ + AlH2(NMe2) → AlH(NMe2)⁺ + H + 2 e⁻", "ωB97M-V": 10.26, "PBE0-D3(BJ)": 10.2, "r²SCAN-D4": 10.29, "B2GP-PLYP-D3(BJ)": 10.18, "CCSD(T)": 10.31}, {"member": "e⁻ + AlH(NMe2)2 → Al(NMe2)2⁺ + H + 2 e⁻", "ωB97M-V": 9.95, "PBE0-D3(BJ)": 9.87, "r²SCAN-D4": 9.94, "B2GP-PLYP-D3(BJ)": 9.84, "CCSD(T)": 9.98}], "agreement": {"margin": 0.05, "all methods": {"on_each_member's_sign": {"agree": 3, "disagree": 0}, "on_each_pair's_order": {"agree": 3, "disagree": 0}}, "PBE0-D3(BJ) against ωB97M-V": {"on_each_member's_sign": {"agree": 3, "disagree": 0}, "on_each_pair's_order": {"agree": 3, "disagree": 0}, "mean_difference": -0.0533, "mean_absolute_difference_as_percent_of_the_mean_size": 0.5, "mean_absolute_difference_in_changes_between_members_as_percent_of_their_mean_size": 9.1}, "r²SCAN-D4 against ωB97M-V": {"on_each_member's_sign": {"agree": 3, "disagree": 0}, "on_each_pair's_order": {"agree": 3, "disagree": 0}, "mean_difference": 0.0333, "mean_absolute_difference_as_percent_of_the_mean_size": 0.4, "mean_absolute_difference_in_changes_between_members_as_percent_of_their_mean_size": 13.6}, "B2GP-PLYP-D3(BJ) against ωB97M-V": {"on_each_member's_sign": {"agree": 3, "disagree": 0}, "on_each_pair's_order": {"agree": 3, "disagree": 0}, "mean_difference": -0.0767, "mean_absolute_difference_as_percent_of_the_mean_size": 0.7, "mean_absolute_difference_in_changes_between_members_as_percent_of_their_mean_size": 10.6}, "CCSD(T) against ωB97M-V": {"on_each_member's_sign": {"agree": 3, "disagree": 0}, "on_each_pair's_order": {"agree": 3, "disagree": 0}, "mean_difference": 0.0533, "mean_absolute_difference_as_percent_of_the_mean_size": 0.5, "mean_absolute_difference_in_changes_between_members_as_percent_of_their_mean_size": 7.6}}}, {"quantity": "the threshold at 0 K of dissociative attachment, with the electron on what remains, in eV", "methods_and_checks": ["A threshold is the least energy that an electron has to bring for the parts at rest, with no barrier or resonance calculated, and a negative one means that the step gives out energy. Single points in PySCF, in a triple-zeta basis with diffuse functions (quadruple zeta for CCSD(T)), on ωB97X-D3(BJ) structures, with a shared spin–orbit shift and, unless the value is vertical, zero-point energy. A member may never have been made. Each ion has the lowest form that any start reached. Other isomers weren't searched for, and may lie lower. Thresholds of attachment aren't checked against measurements."], "members": [{"member": "e⁻ + AlH3 → AlH2⁻ + H", "ωB97M-V": 2.53, "PBE0-D3(BJ)": 2.38, "r²SCAN-D4": 2.48, "B2GP-PLYP-D3(BJ)": 2.58, "CCSD(T)": 2.48}, {"member": "e⁻ + AlH2(NMe2) → AlH(NMe2)⁻ + H", "ωB97M-V": 2.59, "PBE0-D3(BJ)": 2.45, "r²SCAN-D4": 2.55, "B2GP-PLYP-D3(BJ)": 2.63, "CCSD(T)": 2.55}, {"member": "e⁻ + AlH(NMe2)2 → Al(NMe2)2⁻ + H", "ωB97M-V": 2.53, "PBE0-D3(BJ)": 2.41, "r²SCAN-D4": 2.47, "B2GP-PLYP-D3(BJ)": 2.56, "CCSD(T)": 2.49}], "agreement": {"margin": 0.05, "all methods": {"on_each_member's_sign": {"agree": 3, "disagree": 0}, "on_each_pair's_order": {"agree": 0, "disagree": 0, "too_close_to_tell": 3}}, "PBE0-D3(BJ) against ωB97M-V": {"on_each_member's_sign": {"agree": 3, "disagree": 0}, "on_each_pair's_order": {"agree": 1, "disagree": 0, "too_close_to_tell": 2}, "mean_difference": -0.137, "mean_absolute_difference_as_percent_of_the_mean_size": 5.4, "mean_absolute_difference_in_changes_between_members_as_percent_of_their_mean_size": null}, "r²SCAN-D4 against ωB97M-V": {"on_each_member's_sign": {"agree": 3, "disagree": 0}, "on_each_pair's_order": {"agree": 2, "disagree": 0, "too_close_to_tell": 1}, "mean_difference": -0.05, "mean_absolute_difference_as_percent_of_the_mean_size": 2.0, "mean_absolute_difference_in_changes_between_members_as_percent_of_their_mean_size": null}, "B2GP-PLYP-D3(BJ) against ωB97M-V": {"on_each_member's_sign": {"agree": 3, "disagree": 0}, "on_each_pair's_order": {"agree": 1, "disagree": 0, "too_close_to_tell": 2}, "mean_difference": 0.04, "mean_absolute_difference_as_percent_of_the_mean_size": 1.6, "mean_absolute_difference_in_changes_between_members_as_percent_of_their_mean_size": null}, "CCSD(T) against ωB97M-V": {"on_each_member's_sign": {"agree": 3, "disagree": 0}, "on_each_pair's_order": {"agree": 2, "disagree": 0, "too_close_to_tell": 1}, "mean_difference": -0.0433, "mean_absolute_difference_as_percent_of_the_mean_size": 1.7, "mean_absolute_difference_in_changes_between_members_as_percent_of_their_mean_size": null}}}]}